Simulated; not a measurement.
{"material": "amorphous Ge₄₁S₂₂Te₁₉Se₁₈", "family": "selector and phase-change alloys", "design": {"base": "Ge", "second": "Te", "second_percent": 19, "third": "S", "third_percent": 22, "fourth": "Se", "fourth_percent": 18}, "nominal_atomic_percent": {"Ge": 41.0, "S": 22.0, "Se": 18.0, "Te": 19.0}, "method": "One cell of this glass, which learned potentials quenched from the melt and DFT then relaxed. One cell's values scatter about the glass's. The melts were cooled under a load, which was chosen to bring six trial glasses near their measured densities. So fast a quench leaves more disorder than a real glass has, and the composition may really crystallise or unmix. VASP then calculated the cells in r²SCAN+rVV10 at one k-point, without spin. A cell counts as relaxed if no force is over 0.15 eV/Å. A learned potential proposes how the ions follow a strain or a field, and directions in which it slides are pinned. That can leave one cell's modulus a fifth too high. The moduli are Voigt's averages, an upper bound. Neighbours are counted within 0.4 Å of the sum of their covalent radii but not across four-membered rings, and their means are over the atoms. The mean bond length averages each kind of bond's median. The formation energy is from the elements' crystals and molecules, whose runs had their own cutoff and k-meshes, with no correction. The electrons' responses are plain r²SCAN's. The spectrum is of independent electrons on a finer mesh, with the empty bands raised by HSE06's shift. Tauc's line is fitted where α is 100,000 to 400,000 per cm. The index is at 1550 nm, from that spectrum alone. The index leaves out the defects' absorption, below the Tauc gap or under 0.25 eV in r²SCAN. A nearly gapless cell's index can be a fifth from the others'.", "check_against_measurements": {"summary": "Against measurements on chalcogenide films and glasses, this method's mean error, and its root-mean-square error in a change, were: density 3% low and 4% (32 cases, and 1 with no value); Young's modulus 14% low and 20% (32 cases); index 7% high and 11% (18 cases); dielectric constant κ 4% high and 24% (8 cases, and 2 with no value); Tauc gap 22% low and 29% (27 cases). Over amorphous materials of all sorts, they were 1% high and 2% for 50 bond lengths, and 1% high and 13% for 53 coordination numbers. Between like materials the Tauc gap did no better than predicting no change. There were too few cases to judge dielectric constant κ. No formation energy or thermal conductivity was compared.", "properties": {"density": {"bar": "met", "least_change_taken_as_resolved": "10%"}, "Young's modulus": {"bar": "missed, with an error in a change of 20%, against a bar of 13% and 44% for predicting no change", "least_change_taken_as_resolved": "22%"}, "refractive index": {"bar": "missed, with an error in a change of 11%, against a bar of 3.5% and 22% for predicting no change", "least_change_taken_as_resolved": "13%"}, "mean bond length": {"bar": "missed, with an error in a change of 2.7% among films, against a bar of 2% and 22% for predicting no change", "least_change_taken_as_resolved": "4%"}, "mean coordination number": {"bar": "missed, with an error in a change of 13% (15% among films), against a bar of 10% and 69% for predicting no change", "least_change_taken_as_resolved": "17%"}}, "failed": {"Tauc gap, between like materials": "an error in a change of 29%, against a bar of 9% and 24% for predicting no change"}}, "atoms_in_the_cell": {"Ge": 41, "S": 22, "Se": 18, "Te": 19}, "density_g_per_cm3": 4.467, "youngs_modulus_gpa": 30.63, "mean_coordination": 2.84, "mean_bond_length_angstrom": 2.479, "formation_energy_ev_per_atom": -0.113, "refractive_index": 3.695, "tauc_gap_ev": 0.575, "bulk_modulus_gpa": 20.375, "shear_modulus_gpa": 12.257, "hse06_gap_between_levels_at_gamma_ev": 0.516, "failures": ["It gave no response to a field. Its ε∞ was very uneven or far too large, as a level in the gap can make it, and is left out."], "structure_from_the_learned_potential": {"cubic_cell_side_angstrom": 14.172, "positions_angstrom": {"Ge": [[6.301, 2.768, 1.333], [12.093, 11.934, 11.082], [5.753, 8.807, 12.725], [10.679, 6.682, 7.854], [9.568, 9.742, 5.356], [3.072, 13.566, 5.227], [10.02, 9.817, 9.679], [6.584, 11.637, 5.06], [12.879, 9.299, 3.743], [2.377, 13.899, 12.641], [4.06, 0.623, 1.82], [10.216, 3.502, 10.043], [12.593, 4.819, 0.523], [10.888, 13.825, 9.84], [8.412, 6.74, 8.926], [12.983, 0.486, 4.34], [2.715, 7.208, 10.61], [3.487, 7.644, 4.438], [4.0, 1.771, 7.019], [2.789, 7.507, 7.385], [0.61, 13.003, 5.047], [13.062, 13.997, 8.447], [12.698, 8.294, 1.194], [1.834, 12.394, 9.119], [10.742, 2.969, 6.471], [10.431, 3.672, 3.037], [14.034, 12.303, 1.64], [9.041, 13.007, 12.364], [1.23, 0.395, 1.674], [5.626, 13.465, 12.316], [1.775, 6.454, 13.98], [7.044, 1.668, 4.548], [8.32, 5.021, 3.218], [8.441, 5.129, 10.818], [4.862, 7.884, 1.738], [7.389, 5.876, 0.178], [11.513, 11.687, 1.674], [0.653, 12.09, 12.621], [11.678, 6.793, 5.521], [6.983, 12.682, 8.127], [5.299, 4.079, 8.69]], "S": [[0.958, 10.863, 0.286], [11.584, 4.738, 8.578], [11.427, 6.443, 1.484], [10.582, 10.348, 11.773], [4.287, 2.571, 0.507], [6.274, 4.084, 3.162], [7.855, 3.685, 0.036], [6.314, 10.72, 7.067], [8.009, 8.808, 9.625], [8.201, 6.88, 1.994], [2.671, 7.914, 2.366], [5.15, 6.23, 0.181], [3.812, 13.712, 7.38], [2.988, 9.222, 5.969], [12.83, 13.043, 12.933], [5.622, 7.592, 3.831], [10.548, 8.008, 4.027], [0.7, 0.154, 9.765], [10.988, 9.729, 0.737], [11.362, 3.018, 1.131], [6.103, 2.337, 7.498], [5.584, 9.697, 0.734]], "Se": [[11.623, 2.445, 11.533], [2.935, 5.75, 5.779], [13.753, 7.954, 5.578], [0.325, 1.989, 3.15], [8.812, 6.665, 12.629], [3.915, 0.179, 10.877], [0.853, 11.109, 3.545], [0.658, 4.724, 1.23], [0.995, 7.422, 8.898], [6.751, 0.586, 2.191], [12.168, 4.627, 4.502], [11.812, 8.376, 9.089], [9.791, 1.691, 4.194], [7.394, 0.749, 12.651], [4.547, 7.648, 9.03], [3.728, 1.649, 4.634], [4.089, 12.983, 0.02], [7.728, 13.604, 5.792]], "Te": [[9.165, 1.683, 8.54], [3.092, 9.204, 12.218], [11.387, 11.549, 4.392], [6.099, 4.111, 11.143], [2.758, 3.421, 8.61], [13.708, 7.657, 12.925], [6.366, 6.246, 7.266], [13.346, 1.792, 6.712], [4.366, 11.881, 3.741], [6.811, 11.286, 11.646], [9.685, 13.315, 0.861], [7.939, 10.347, 3.345], [2.45, 4.953, 11.768], [12.486, 5.103, 12.129], [14.024, 11.754, 7.221], [9.789, 11.966, 8.174], [0.221, 10.54, 10.623], [8.556, 5.142, 5.788], [1.118, 1.77, 13.576]]}}, "structure_relaxed_by_dft": {"cubic_cell_side_angstrom": 14.093, "positions_angstrom": {"Ge": [[6.423, 2.813, 1.32], [11.998, 11.954, 11.097], [5.688, 8.757, 12.537], [10.598, 6.528, 7.878], [9.361, 9.506, 5.328], [2.988, 13.558, 5.135], [9.927, 9.738, 9.651], [6.477, 11.583, 4.994], [12.842, 9.359, 3.76], [2.409, 13.845, 12.55], [4.177, 0.682, 1.797], [10.201, 3.42, 10.079], [12.639, 4.659, 0.521], [10.842, 13.864, 9.834], [8.362, 6.622, 8.978], [12.852, 0.472, 4.16], [2.639, 7.25, 10.509], [3.405, 7.679, 4.336], [3.963, 1.767, 7.006], [2.697, 7.521, 7.29], [0.547, 12.992, 5.021], [13.003, 14.009, 8.449], [12.791, 8.213, 1.176], [1.822, 12.316, 9.049], [10.821, 2.962, 6.48], [10.503, 3.759, 3.074], [13.783, 12.253, 1.654], [9.001, 12.965, 12.142], [1.31, 0.324, 1.762], [5.611, 13.474, 12.184], [1.82, 6.381, 13.897], [7.101, 1.805, 4.614], [8.401, 5.141, 3.276], [8.239, 4.934, 10.845], [4.902, 7.893, 1.686], [7.458, 5.89, 0.176], [11.325, 11.458, 1.651], [0.672, 12.068, 12.581], [11.574, 6.763, 5.576], [7.001, 12.632, 8.045], [5.125, 4.105, 8.738]], "S": [[0.933, 10.842, 0.317], [11.623, 4.598, 8.564], [11.421, 6.315, 1.288], [10.42, 10.412, 11.755], [4.45, 2.609, 0.41], [6.371, 4.115, 3.16], [8.04, 3.724, 0.087], [6.172, 10.697, 7.006], [7.92, 8.749, 9.556], [8.186, 6.975, 1.985], [2.688, 8.016, 2.229], [5.196, 6.197, 0.169], [3.745, 13.624, 7.286], [2.873, 9.251, 5.879], [12.777, 13.104, 12.899], [5.563, 7.573, 3.808], [10.29, 7.723, 4.063], [0.76, 0.2, 9.725], [10.835, 9.441, 0.857], [11.428, 2.883, 1.25], [6.012, 2.264, 7.78], [5.718, 9.647, 0.623]], "Se": [[11.443, 1.885, 11.376], [2.836, 5.771, 5.661], [13.52, 8.086, 5.771], [0.355, 2.008, 3.148], [8.801, 6.652, 12.479], [3.904, 0.282, 10.769], [0.758, 11.024, 3.577], [0.78, 4.749, 1.316], [0.915, 7.391, 8.835], [6.799, 0.657, 2.269], [12.254, 4.651, 4.561], [11.676, 8.218, 9.241], [9.752, 1.755, 4.188], [7.392, 0.844, 12.447], [4.448, 7.734, 8.929], [3.638, 1.771, 4.645], [4.13, 12.879, 14.04], [7.723, 13.505, 5.701]], "Te": [[9.254, 1.526, 8.417], [2.985, 9.195, 12.192], [11.163, 11.423, 4.419], [5.563, 4.463, 11.279], [2.594, 3.449, 8.465], [13.747, 7.286, 12.479], [6.332, 6.185, 7.241], [13.338, 1.76, 6.589], [4.322, 11.925, 3.605], [6.787, 11.283, 11.467], [9.498, 13.074, 0.695], [7.8, 10.263, 3.284], [2.518, 4.852, 11.56], [12.734, 4.713, 12.002], [13.855, 11.772, 7.21], [9.785, 11.822, 8.09], [0.135, 10.494, 10.592], [8.409, 4.752, 5.935], [1.199, 1.755, 13.583]]}}, "run_times": ["melt and quench on a learned NEP in LAMMPS, and an anneal on PET-MAD-S 1.6, 6 runs (100 atoms): 978 to 1,105 s each on 4 vCPUs (AMD EPYC).", "r²SCAN+rVV10 relaxation in VASP, 6 runs (100 atoms): 459 to 1,159 s each on 16 vCPUs (AMD EPYC).", "r²SCAN response to a field in VASP, 4 runs (100 atoms): 1,639 to 3,666 s each on 16 vCPUs (AMD EPYC, Intel Xeon).", "r²SCAN+rVV10 force constants in VASP, 4 runs (100 atoms): 512 to 588 s each on 16 vCPUs (Intel Xeon).", "r²SCAN+rVV10 elastic constants in VASP, 6 runs (100 atoms): 973 to 1,405 s each on 16 vCPUs (AMD EPYC).", "HSE06 levels in VASP, 4 runs (100 atoms): 143 to 202 s each on 16 vCPUs (AMD EPYC, Intel Xeon).", "r²SCAN optical spectrum in VASP, 4 runs (100 atoms): 581 to 1,052 s each on 16 vCPUs (AMD EPYC)."]}